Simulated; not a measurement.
{"formula": "Pd8Al2Sb", "space_group": "C2/m", "property": "electric field gradients and quadrupole couplings", "method": {"name": "r²SCAN", "program": "our DFT code", "known_error": "In our tests on 74 crystals, 83 quadrupole couplings of various elements lay typically 10% from the measured ones, and within 25% four times in five, though small ones can be far off."}, "notes": ["The gradients are for atoms at rest. Vzz is the tensor's principal value of largest size. A coupling is the size of eQVzz/h, for the isotope's tabulated quadrupole moment Q (Stone, IAEA, INDC(NDS)-0833, 2021). A site's number counts its element's sites in the structure's order.", "Spin–orbit coupling is left out, which can move the gradients at and beside Sb. In our tests it moved some heavy elements' by next to nothing, and Bi's in Bi₂Se₃ by over half."], "caution": "Some of these results are doubtful; see the notes after them.", "values": {"sites": {"Pd1": {"Vzz_1e21_V_per_m2": 2.01, "asymmetry": 0.05, "isotope": "105Pd", "quadrupole_coupling_size_MHz": 32.0, "highest_NQR_line_MHz": 9.6}, "Pd2": {"Vzz_1e21_V_per_m2": -2.52, "asymmetry": 0.25, "isotope": "105Pd", "quadrupole_coupling_size_MHz": 40.3, "highest_NQR_line_MHz": 11.9}, "Pd3": {"Vzz_1e21_V_per_m2": -5.17, "asymmetry": 0.59, "isotope": "105Pd", "quadrupole_coupling_size_MHz": 82.5, "highest_NQR_line_MHz": 23.4}, "Pd4": {"Vzz_1e21_V_per_m2": 5.35, "asymmetry": 0.69, "isotope": "105Pd", "quadrupole_coupling_size_MHz": 85.4, "highest_NQR_line_MHz": 23.8}, "Al": {"Vzz_1e21_V_per_m2": 1.27, "asymmetry": 0.5, "isotope": "27Al", "quadrupole_coupling_size_MHz": 4.49, "highest_NQR_line_MHz": 1.29}, "Sb": {"Vzz_1e21_V_per_m2": -10.4, "asymmetry": 0.27, "Vzz_axis": "at 26° to its shortest bond (to Pd)", "isotope": "121Sb", "quadrupole_coupling_size_MHz": 137, "highest_NQR_line_MHz": 40.5}}}, "structure": {"cell": {"a": 14.101, "b": 4.077, "c": 6.2, "beta": 108.82}, "sites": [["Pd", "4i", 0.1006, 0, 0.4699], ["Pd", "4i", 0.1753, 0, 0.9394], ["Pd", "4i", 0.323, 0, 0.7406], ["Pd", "4i", 0.4658, 0, 0.2545], ["Al", "4i", 0.299, 0, 0.3272], ["Sb", "2a", 0, 0, 0]], "relaxed_in": "r²SCAN", "starting_structure": "a calculated one from the Alexandria database"}, "ground_state": {"method": "r²SCAN", "program": "our DFT code", "energy_above_hull_meV_per_atom": 27, "magnetic_order": "none"}, "notes_on_the_results": {"notes": ["By Löwdin's projections, Sb's p orbital along the axis of Vzz holds 1.11 electrons, and the two across it 1.07 each on average. These counts move charge from anions to cations, so they compare only between sites with like neighbours, and to about 0.03 electron. In our tests an imbalance of under 0.2 electron followed the gradient poorly.", "The gradient at Pd1, Pd2, Pd3 and Pd4 is what is left of large parts that cancel. In our repeats of gradients over 0.3 × 10²¹ V/m² that passed our other checks, our DFT code's and VASP's sizes differed by over a quarter at 3 of 36 sites of Pd and 12 of 55 of Pt.", "At Pd1, Pd2, Pd3, Pd4 and Al, a coarser mesh of k-points may change the gradient by up to a quarter, or by 0.04 × 10²¹ V/m² where it is small."]}, "run_times": {"this_property": ["Our DFT code, r²SCAN single point with electric field gradients, 2 runs (11 atoms): 12 s (560 k-points) and 29 s (1,296 k-points) on 16 vCPUs (AMD EPYC).", "Our DFT code, r²SCAN single point (11 atoms, 560 k-points): 21 s on 16 vCPUs (AMD EPYC).", "Together these used 17 vCPU-minutes."]}}